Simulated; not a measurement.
{"formula": "FeCuSb", "space_group": "P4/nmm", "property": "surface energy and work function", "of": {"face": "(1 0 1)", "termination": "Cu, with Fe at 0.92 Å beneath it as cut"}, "method": {"name": "r²SCAN on a slab", "program": "dft", "known_error": "In our r²SCAN tests on four faces of Fe and Ni, work functions were 0.25 to 1.0 eV too low, and Fe's mean surface energy matched measurement; other magnets' are untested."}, "notes": ["The slab was started in the crystal's magnetic order, and no other was tried at the face.", "The surface stress is rough: in our test on one face of a metal, it went from 0.8 to 1.9 N/m with the mesh and the thickness.", "The moments are sizes, for each element's outermost atoms, however deep those lie. Each is within a sphere whose radius is about 0.4 of its atom's shortest bond, so a change in that bond at the face changes the value by that alone.", "The cut isn't flat, but goes round some atoms.", "The cut breaks 20.8 Cu–Sb (2.67 to 2.74 Å), 6.9 Fe–Cu (2.62 Å), 6.9 Fe–Fe (2.74 Å) and 6.9 Fe–Sb (2.74 Å) bonds per nm², for the two new faces together.", "The slab is bare and stoichiometric. A learned potential (PET-OMat) chose its cut and starting positions, from which r²SCAN relaxed it. A reconstruction may have been missed, and no other thickness was tried.", "The values leave out spin–orbit coupling.", "The remaining notes are on the crystal's structure and ground state.", "r²SCAN puts the magnetic metals Cr, Fe and Co too low in energy beside many of their compounds, so one that has been made can seem unstable, most of all where that element is among its competing phases.", "In square sheets of Fe in tetrahedra, r²SCAN gives moments that are too large, and often a gap. Real crystals with such sheets are mostly metals, with smaller moments or, as in FeSe and LiFeAs, no magnetic order.", "r²SCAN can give a metal moments that are too large, or that the real one lacks, and can choose the wrong order."], "structure": {"origin_choice": 2, "cell": {"a": 3.874, "c": 6.372}, "sites": [["Fe", "2a", 0.75, 0.25, 0], ["Cu", "2c", 0.25, 0.25, 0.2771], ["Sb", "2c", 0.25, 0.25, 0.6965]], "relaxed_in": "r²SCAN", "starting_structure": "a calculated one from the Materials Cloud three-dimensional crystals database, as copied in the data set Massive Atomic Diversity", "slab": {"atoms": 24, "thickness_A": 13.2, "surface_cell": {"a": 3.87, "b": 7.46, "gamma": 90.0}}}, "values": {"surface_energy_J_per_m2": 1.21, "work_function_eV": 4.09, "tensile_surface_stress_averaged_over_directions_N_per_m": -0.3, "outer_atoms_move_out_from_slab_middle_A": {"Cu": -0.33}, "moment_within_spheres_of_topmost_atoms_μB": {"Fe": 2.82}, "their_moment_within_spheres_in_the_crystal_μB": {"Fe": 2.81}}, "ground_state": {"method": "r²SCAN", "program": "dft", "energy_above_hull_meV_per_atom": 45, "magnetic_order": "ferromagnetic"}, "notes_on_the_results": {"notes": ["Another cut of this face gives 1.19 J/m²."]}, "run_times": {"this_property": ["The learned potential PET-OMat, first guess at the structure, which DFT may not use (6 atoms): 9 s on 4 vCPUs (AMD EPYC).", "The learned potential PET-OMat, screening and relaxations of candidate slabs, 3 runs (at most 96 atoms): from 29 s (1 face) to 83 s (12 faces) on 16 vCPUs (Intel Xeon), summing to 2.4 min.", "r²SCAN relaxation in a fixed cell, 5 runs (spin-polarised, cell with vacuum): from 17 s (12 atoms, 100 k-points, 4 steps) to 3.5 min (36 atoms, 30 k-points, 5 steps) on 16 vCPUs (AMD EPYC), summing to 7.1 min.", "r²SCAN single point, 9 runs (spin-polarised): from 16 s (6 atoms, 2,156 k-points) to 5.9 min (36 atoms, 70 k-points, cell with vacuum) on 16 vCPUs, summing to 13 min.", "Together these used 5.9 vCPU-hours.", "These runs were for 5 cuts of its faces together."]}}